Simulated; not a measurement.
{"material": "amorphous SiO₂/largely crystalline HfO₂ with an oxide layer of 75% Ti and 25% Mg", "family": "dipole layers between amorphous silica and largely crystalline hafnia", "design": {"dopant": "Mg", "codopant": "Ti", "share": 75}, "added_cations_1e14_per_cm2": {"Mg": 1.81, "Ti": 5.44}, "method": "Learned potentials made this structure. NEP89 quenched the two films, and PET-MAD relaxed them, and then, with every mass set to 25 u, melted the middle of the stack at 5000 K, held it at 3200 K for 4.5 ps, cooled it to 1400 K in 9 ps and then to 100 K, and relaxed it. r²SCAN at 500 eV (PAW, Γ point, dipole correction) then relaxed it for up to 12 steps, towards 0.12 eV/Å. Atoms tagged 0 stayed where the potentials put them, and those tagged 2 moved as one body. The undoped stacks' and crystalline oxides' values were calculated beforehand in the DFT code, with the same PAW files. A threshold shift is the vacuum step of a blank, which is the same stack with a layer of HfO₂, less this stack's.", "check_against_measurements": "This method missed its check: for six elements, differences between mean shifts were 0.32 V off, where 0.25 was allowed and predicting no change gives 0.44. That supports a large change's direction, and not its size. The other quantities are unchecked. Measured with Ti alone, in other stacks: about +0.25 V for 1 nm of its oxide (Maeng et al., Applied Physics Letters 96, 082905, 2010).", "limits": "There is no silicon channel, gate metal or fixed charge, and the layer was put at the interface by hand. The potentials have no explicit long-range electrostatics. PET-MAD's energies favour large dipoles more than r²SCAN's do, so it probably exaggerates differences between layers. The slab's free faces can set its gap. The melt's height is fixed by an assumed volume for each oxide, which the added thickness mostly repeats.", "note": "This is one small glass. Its step scatters from glass to glass by 0.6 to 1.2 V, depending on the layer, so only the mean of many is a prediction. A state's shares are as the DFT code divides it among the atoms, and another division would give other shares.", "zero_of_the_shifts": "The blank only adds HfO₂ to HfO₂, which should shift nothing, yet its vacuum step lies 0.26 ± 0.05 V from that of the stack with no layer, for an unknown cause. So the zero of these shifts is unsure by about that much, and those from the blank were mostly more negative than the measured ones. This layer's mean shift is negative from the blank and positive from the stack with no layer, so the calculation doesn't show which way it moves a threshold.", "threshold_shift_of_all_cells_V": {"mean": -0.209, "standard_error": 0.064, "cells": 125, "mean_from_the_stack_with_no_layer": 0.057}, "r2SCAN": {"vacuum_step_hafnia_less_silica_eV": -1.064, "slab_gap_eV": 3.317, "highest_filled_state_shares": {"O": 0.94, "Si": 0.0, "Hf": 0.05, "Ti": 0.01, "Mg": 0.0}, "lowest_empty_state_shares": {"O": 0.2, "Si": 0.0, "Hf": 0.04, "Ti": 0.75, "Mg": 0.0}, "threshold_shift_V": 0.268, "largest_force_left_eV_per_angstrom": 0.209, "dopants": {"Mg": {"effective_coordination_number": 3.12, "oxygen_bond_angstrom": 2.004, "share_of_its_oxygens_on_Si": 0.4, "share_of_its_oxygens_on_Hf": 0.2}, "Ti": {"effective_coordination_number": 4.72, "oxygen_bond_angstrom": 1.894, "share_of_its_oxygens_on_Si": 0.2, "share_of_its_oxygens_on_Hf": 0.68}}, "Si_O_Si_bridges": 42, "oxygens_on_one_Si": 12, "O_O_bonds": 0}, "structure_from_the_learned_potentials": {"cell_angstrom": [10.5, 10.5, 29.0], "elements": "O Si O O Si O O O Si O O O Si Si O O Si O O Si Si Si O O O O O O O Si Si O O Si O Si Si O Si O O O O O O O Si O O Si O Si O Si O Si O O O Si O O O Si O O Si Si O O O O O O Hf O O Hf O Hf O Hf O O Hf O O O O O O Hf O O Hf Hf O O Hf O Hf O O O O O O Hf Hf Hf O Hf O Hf Hf O Hf O O O O Hf O O O Hf Hf O O Hf O O O Hf O O Hf O O O Hf O O O Ti Ti Ti O O O O O O O Ti O Mg O Ti Mg Ti O O O O O", "tags": "1110100111100111100000000110110111001101000010001111101001101001000010112221222212112121221121211111221121111122211211221122122112221211122212211111111111111111111111", "positions_angstrom": [[0.64, 9.352, 12.583], [9.655, 9.948, 12.246], [5.978, 6.13, 9.398], [5.727, 4.44, 7.542], [4.628, 8.634, 11.783], [9.86, 3.636, 6.142], [4.069, 10.345, 7.88], [7.592, 7.968, 10.646], [9.523, 2.547, 13.344], [6.915, 3.778, 9.941], [5.856, 7.959, 12.717], [3.89, 1.062, 5.538], [5.192, 7.603, 6.326], [7.176, 2.104, 9.82], [2.472, 3.258, 11.787], [3.256, 5.833, 9.339], [1.67, 5.542, 9.357], [2.062, 2.992, 5.89], [9.553, 6.292, 6.3], [6.739, 4.906, 8.699], [4.602, 10.347, 6.335], [10.162, 10.208, 6.768], [0.714, 2.523, 8.078], [4.682, 3.587, 5.454], [3.867, 2.398, 7.796], [6.367, 0.926, 13.669], [1.835, 3.923, 9.429], [0.279, 1.008, 5.97], [1.046, 5.923, 10.79], [8.569, 8.746, 9.62], [3.622, 2.554, 6.177], [3.213, 8.509, 12.58], [4.835, 2.332, 12.12], [5.789, 1.061, 12.146], [6.201, 0.14, 6.503], [4.479, 6.776, 9.17], [1.753, 8.418, 13.274], [0.693, 1.734, 10.439], [4.22, 1.172, 8.822], [3.174, 1.436, 9.998], [7.399, 4.626, 5.566], [4.439, 8.884, 5.628], [8.222, 4.952, 8.013], [5.248, 6.187, 5.531], [5.83, 1.47, 9.114], [1.017, 6.368, 8.007], [5.783, 4.693, 5.949], [9.318, 7.638, 8.635], [7.918, 6.345, 12.708], [7.521, 7.798, 12.268], [9.833, 2.737, 15.021], [2.093, 2.623, 10.385], [9.654, 0.975, 12.85], [8.778, 4.847, 6.466], [5.071, 10.187, 11.627], [7.301, 9.563, 7.005], [8.658, 9.953, 6.227], [7.569, 4.137, 15.635], [1.875, 8.75, 14.894], [10.303, 7.266, 7.391], [8.724, 2.032, 9.272], [10.142, 0.188, 8.322], [4.367, 7.405, 7.696], [9.143, 4.031, 15.854], [7.586, 9.566, 8.608], [0.325, 8.695, 6.737], [10.347, 1.604, 9.089], [0.586, 2.57, 6.462], [10.323, 5.139, 15.439], [6.732, 8.081, 6.603], [9.453, 9.731, 10.613], [4.467, 7.94, 10.334], [8.745, 9.318, 21.532], [5.246, 6.595, 21.731], [1.746, 8.07, 23.117], [4.178, 10.316, 15.015], [3.488, 1.674, 23.541], [10.492, 0.233, 22.011], [5.239, 4.066, 21.534], [10.492, 5.482, 22.018], [2.426, 5.704, 15.789], [5.248, 8.069, 23.121], [3.138, 2.869, 19.506], [6.889, 10.255, 19.856], [6.994, 0.231, 22.018], [5.17, 10.039, 17.531], [6.991, 1.671, 23.546], [1.151, 6.891, 13.471], [10.496, 9.365, 23.484], [1.744, 6.595, 21.729], [0.504, 2.812, 19.435], [9.117, 3.728, 19.356], [1.742, 1.346, 21.725], [9.449, 3.975, 17.426], [8.74, 2.818, 23.122], [1.888, 1.396, 18.848], [2.226, 3.565, 14.211], [8.412, 1.969, 18.998], [4.907, 3.858, 19.431], [3.459, 5.314, 12.81], [1.74, 2.817, 23.118], [6.999, 9.365, 23.494], [8.486, 7.04, 18.1], [4.192, 7.556, 16.277], [3.495, 6.925, 23.541], [3.422, 0.051, 19.914], [5.666, 2.281, 18.667], [3.24, 6.314, 17.664], [7.02, 0.98, 18.127], [1.482, 4.975, 12.544], [10.492, 1.67, 23.542], [3.493, 5.482, 22.016], [8.744, 6.596, 21.73], [1.506, 3.789, 15.984], [1.51, 8.908, 19.364], [8.742, 1.348, 21.729], [3.253, 9.303, 16.401], [6.413, 7.687, 19.318], [3.498, 9.367, 23.492], [10.497, 6.923, 23.545], [10.296, 8.081, 19.659], [8.428, 8.619, 19.45], [5.251, 9.316, 21.536], [5.244, 1.344, 21.732], [3.346, 5.368, 19.898], [8.746, 8.069, 23.119], [6.993, 5.481, 22.019], [5.054, 5.29, 17.951], [0.487, 0.146, 19.798], [3.493, 0.232, 22.015], [6.983, 4.113, 23.495], [1.75, 9.316, 21.531], [8.224, 9.601, 17.699], [5.24, 2.819, 23.12], [7.15, 4.865, 19.543], [0.042, 5.229, 19.944], [4.964, 9.298, 19.388], [8.734, 4.068, 21.537], [6.997, 6.921, 23.546], [1.74, 4.066, 21.535], [0.838, 6.988, 15.614], [10.485, 4.113, 23.492], [3.488, 4.116, 23.492], [5.821, 4.406, 13.465], [6.77, 6.23, 18.236], [8.068, 8.133, 16.453], [6.458, 3.043, 14.577], [2.04, 10.124, 17.762], [1.572, 7.627, 17.401], [6.77, 8.958, 15.268], [7.13, 1.348, 11.243], [9.538, 7.888, 15.568], [3.488, 7.974, 19.013], [10.4, 3.676, 12.608], [3.979, 3.621, 13.261], [6.874, 1.402, 16.141], [7.313, 4.613, 12.232], [1.828, 2.17, 17.018], [5.939, 0.078, 15.265], [5.618, 7.239, 14.895], [1.652, 4.305, 19.612], [6.8, 6.69, 16.401], [8.438, 9.032, 12.868], [7.982, 3.035, 13.192], [1.904, 4.747, 17.859], [4.729, 2.822, 14.91]]}, "structure_after_r2SCAN": {"cell_angstrom": [10.5, 10.5, 29.0], "elements": "O Si O O Si O O O Si O O O Si Si O O Si O O Si Si Si O O O O O O O Si Si O O Si O Si Si O Si O O O O O O O Si O O Si O Si O Si O Si O O O Si O O O Si O O Si Si O O O O O O Hf O O Hf O Hf O Hf O O Hf O O O O O O Hf O O Hf Hf O O Hf O Hf O O O O O O Hf Hf Hf O Hf O Hf Hf O Hf O O O O Hf O O O Hf Hf O O Hf O O O Hf O O Hf O O O Hf O O O Ti Ti Ti O O O O O O O Ti O Mg O Ti Mg Ti O O O O O", "tags": "1110100111100111100000000110110111001101000010001111101001101001000010112221222212112121221121211111221121111122211211221122122112221211122212211111111111111111111111", "positions_angstrom": [[0.541, 9.275, 12.669], [9.584, 9.858, 12.238], [5.961, 6.115, 9.407], [5.727, 4.44, 7.542], [4.49, 8.725, 11.691], [9.86, 3.636, 6.142], [4.069, 10.345, 7.88], [7.603, 7.865, 10.638], [9.403, 2.446, 13.275], [6.888, 3.758, 9.918], [5.741, 8.132, 12.572], [3.89, 1.062, 5.538], [5.192, 7.603, 6.326], [7.168, 2.099, 9.789], [2.501, 3.302, 11.718], [3.231, 5.886, 9.416], [1.666, 5.514, 9.336], [2.062, 2.992, 5.89], [9.553, 6.292, 6.3], [6.739, 4.906, 8.699], [4.602, 10.347, 6.335], [10.162, 10.208, 6.768], [0.714, 2.523, 8.078], [4.682, 3.587, 5.454], [3.867, 2.398, 7.796], [6.331, 0.754, 13.573], [1.934, 3.905, 9.328], [0.279, 1.008, 5.97], [0.976, 5.764, 10.772], [8.541, 8.701, 9.62], [3.622, 2.554, 6.177], [3.069, 8.473, 12.453], [4.969, 2.457, 12.23], [5.741, 1.062, 12.091], [6.201, 0.14, 6.503], [4.479, 6.776, 9.17], [1.673, 8.29, 13.261], [0.706, 1.763, 10.426], [4.22, 1.172, 8.822], [3.19, 1.442, 10.004], [7.399, 4.626, 5.566], [4.439, 8.884, 5.628], [8.222, 4.952, 8.013], [5.248, 6.187, 5.531], [5.831, 1.47, 9.072], [1.017, 6.368, 8.007], [5.783, 4.693, 5.949], [9.318, 7.638, 8.635], [7.529, 6.341, 12.849], [7.357, 7.804, 12.255], [9.776, 2.508, 14.929], [2.112, 2.636, 10.33], [9.538, 0.904, 12.752], [8.778, 4.847, 6.466], [4.852, 10.312, 11.529], [7.301, 9.563, 7.005], [8.658, 9.953, 6.227], [7.478, 3.666, 15.867], [1.878, 8.459, 14.883], [10.303, 7.266, 7.391], [8.725, 2.029, 9.27], [10.142, 0.188, 8.322], [4.367, 7.405, 7.696], [9.07, 3.751, 15.831], [7.586, 9.566, 8.608], [0.325, 8.695, 6.737], [10.347, 1.604, 9.089], [0.586, 2.57, 6.462], [10.074, 4.946, 15.314], [6.732, 8.081, 6.603], [9.442, 9.662, 10.607], [4.441, 8.014, 10.246], [8.711, 8.754, 21.416], [5.211, 6.031, 21.615], [1.712, 7.506, 23.001], [4.222, 9.962, 14.926], [3.453, 1.11, 23.425], [10.458, -0.331, 21.895], [5.204, 3.502, 21.418], [10.458, 4.918, 21.902], [2.191, 5.277, 15.676], [5.213, 7.505, 23.006], [3.111, 2.323, 19.367], [6.864, 9.747, 19.754], [6.959, -0.333, 21.902], [5.153, 9.488, 17.464], [6.957, 1.107, 23.43], [1.044, 6.761, 13.367], [10.461, 8.801, 23.368], [1.709, 6.031, 21.613], [0.464, 2.285, 19.327], [9.109, 3.22, 19.23], [1.708, 0.782, 21.609], [9.675, 3.549, 17.303], [8.705, 2.254, 23.006], [1.844, 0.874, 18.702], [2.111, 3.196, 14.158], [8.403, 1.495, 18.751], [4.871, 3.35, 19.299], [3.347, 5.223, 13.042], [1.706, 2.253, 23.002], [6.964, 8.801, 23.378], [8.46, 6.539, 17.971], [4.135, 7.026, 16.071], [3.461, 6.361, 23.425], [3.384, -0.524, 19.809], [5.63, 1.742, 18.609], [3.195, 5.832, 17.475], [6.967, 0.46, 18.017], [1.372, 4.853, 12.542], [10.458, 1.106, 23.426], [3.459, 4.918, 21.9], [8.71, 6.032, 21.614], [1.299, 3.334, 15.957], [1.502, 8.379, 19.222], [8.708, 0.784, 21.613], [3.394, 8.87, 16.318], [6.403, 7.152, 19.236], [3.463, 8.803, 23.376], [10.462, 6.359, 23.429], [10.28, 7.563, 19.549], [8.42, 8.097, 19.331], [5.216, 8.752, 21.42], [5.209, 0.78, 21.616], [3.313, 4.817, 19.812], [8.712, 7.505, 23.003], [6.958, 4.917, 21.903], [5.01, 4.801, 17.835], [0.47, -0.394, 19.651], [3.458, -0.332, 21.899], [6.949, 3.549, 23.38], [1.715, 8.752, 21.415], [8.177, 9.114, 17.602], [5.205, 2.255, 23.004], [7.135, 4.324, 19.398], [0.033, 4.695, 19.824], [4.95, 8.739, 19.314], [8.7, 3.504, 21.422], [6.963, 6.357, 23.43], [1.706, 3.502, 21.419], [0.746, 6.694, 15.54], [10.451, 3.549, 23.376], [3.454, 3.552, 23.376], [5.707, 4.441, 13.858], [6.754, 5.72, 18.104], [7.989, 7.707, 16.325], [6.339, 2.745, 14.665], [2.08, 9.622, 17.625], [1.498, 7.132, 17.362], [6.751, 8.51, 15.142], [7.087, 1.314, 11.195], [9.492, 7.654, 15.459], [3.495, 7.432, 18.847], [10.29, 3.576, 12.552], [3.835, 3.525, 13.4], [6.764, 0.959, 16.043], [7.055, 4.557, 12.407], [1.716, 1.686, 16.874], [5.99, -0.357, 15.034], [5.586, 6.339, 14.714], [1.649, 3.775, 19.501], [6.754, 6.231, 16.296], [8.345, 8.981, 12.846], [7.859, 2.983, 13.241], [1.974, 4.19, 17.743], [4.629, 2.589, 14.986]]}, "run_times": ["melt and quench of 2 cells with the learned potential PET-MAD, 64 runs (166 atoms): 2,293 to 5,733 s each on 4 vCPUs (AMD EPYC, Intel Xeon).", "r²SCAN relaxation, 127 runs (166 atoms): 90 to 1,188 s each on 16 vCPUs (AMD EPYC, Intel Xeon).", "HSE06 single point, 4 runs (166 atoms): 429 to 590 s each on 16 vCPUs (AMD EPYC)."]}